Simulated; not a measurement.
{"formula": "Sc2Pd5Au", "space_group": "Pbam", "property": "electric field gradients and quadrupole couplings", "method": {"name": "r²SCAN", "program": "our DFT code", "known_error": "These runs use's own PAW data, which differ from the ground state's."}, "notes": ["The gradients are for atoms at rest. Vzz is the tensor's principal value of largest size. A coupling is the size of eQVzz/h, for the isotope's tabulated quadrupole moment Q (Stone, IAEA, INDC(NDS)-0833, 2021). A site's number counts its element's sites in the structure's order.", "Spin–orbit coupling is left out, which can move the gradients at and beside Au. In our tests it moved some heavy elements' by next to nothing, and Bi's in Bi₂Se₃ by over half."], "caution": "Some of these results are doubtful; see the notes after them.", "values": {"sites": {"Sc": {"Vzz_1e21_V_per_m2": null}, "Pd1": {"Vzz_1e21_V_per_m2": -8.68, "asymmetry": 0.04, "isotope": "105Pd", "quadrupole_coupling_size_MHz": 139, "highest_NQR_line_MHz": 41.6}, "Pd2": {"Vzz_1e21_V_per_m2": -8.69, "asymmetry": 0.02, "isotope": "105Pd", "quadrupole_coupling_size_MHz": 139, "highest_NQR_line_MHz": 41.6}, "Pd3": {"Vzz_1e21_V_per_m2": -8.87, "asymmetry": 0.01, "isotope": "105Pd", "quadrupole_coupling_size_MHz": 142, "highest_NQR_line_MHz": 42.4}, "Au": {"Vzz_1e21_V_per_m2": -15.7, "asymmetry": 0.02, "Vzz_axis": "at 46° to its shortest bond (to Pd)", "isotope": "197Au", "quadrupole_coupling_size_MHz": 207, "highest_NQR_line_MHz": 104}}}, "structure": {"cell": {"a": 5.633, "b": 11.26, "c": 4.023}, "sites": [["Sc", "4g", 0.2344, 0.1299, 0], ["Pd", "2b", 0, 0, 0.5], ["Pd", "4g", 0.2427, 0.3759, 0], ["Pd", "4h", 0.0123, 0.7501, 0.5], ["Au", "2d", 0, 0.5, 0.5]], "relaxed_in": "r²SCAN", "starting_structure": "a calculated one from the Alexandria database"}, "ground_state": {"method": "r²SCAN", "program": "our DFT code", "energy_above_hull_meV_per_atom": 0, "magnetic_order": "none"}, "notes_on_the_results": {"notes": ["In 10²¹ V/m², Vzz comes out as −0.08 (asymmetry 0.62) at Sc. That isn't given as a value, since it changes much with the k-points.", "Among the atoms of Au, Vzz lies along 2 different directions.", "By Löwdin's projections in our DFT code, Au's d orbitals hold 9.64 electrons, and dxy + dx²−y² − (dxz + dyz)/2 − dz² is −0.02, with z along the axis of Vzz. These counts move charge from anions to cations, so they compare only between sites with like neighbours, and to about 0.03 electron. A positive imbalance makes Vzz more positive, but uneven p orbitals, which aren't counted, often outweigh it.", "The gradient at Pd1, Pd2 and Pd3 is what is left of large parts that cancel. In our repeats of gradients over 0.3 × 10²¹ V/m² that passed our other checks, our DFT code's and VASP's sizes differed by over a quarter at 3 of 36 sites of Pd.", "The gradient at Au is less sure than the known error says. Those of linear gold(I) were 11 to 38% too small, and those of square-planar gold(III) up to 1.9 mm/s off, most of all where the measured one is near zero.", "At Pd1, Pd2 and Pd3, a coarser mesh of k-points may change the gradient by up to a quarter, or by 0.04 × 10²¹ V/m² where it is small."]}, "run_times": {"this_property": ["Our DFT code, r²SCAN single point with electric field gradients (16 atoms, 704 k-points): 3.1 min on 4 vCPUs (Intel Xeon).", "Our DFT code, r²SCAN single point with electric field gradients on a coarser k-mesh as a check (16 atoms, 378 k-points): 84 s on 4 vCPUs (Intel Xeon).", "Our DFT code, r²SCAN single point (16 atoms, 378 k-points): 28 s on 16 vCPUs (AMD EPYC).", "Together these used 25 vCPU-minutes."]}}